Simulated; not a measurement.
{"formula": "ZrS2", "space_group": "R-3m", "property": "point defect", "of": {"defect": "Zr vacancy"}, "method": {"name": "HSE06 supercell at one k-point, with the atoms held where r²SCAN+rVV10 left them after a search in PBEsol, and corrected for its size", "program": "VASP 6.6.1, with our DFT code for the band gap and the permittivities, and pydefect 0.10.1 for the correction"}, "notes": ["Charges from +2 to −4 were calculated, in a supercell of 48 atoms whose images lie 9.7 Å apart. There, at one mean-value k-point, away from Γ, VASP relaxed 58 defect structures with PBEsol, and then, with r²SCAN+rVV10, the best at each charge that the defect held. A relaxation stops, often at its first step in the second functional, once it is predicted to gain under 4 meV more in the first or 8 meV in the second, and that gain is counted. One that runs out of steps may have up to 50 meV left. The size correction (after Kumagai and Oba) uses a static permittivity of 6 to 43 by axis.", "Only the nearest neighbours are listed, so longer bonds may be left out.", "The remaining notes are on the crystal's structure and ground state.", "The gap in r²SCAN+rVV10 is typically 20 to 30% too narrow, by our tests."], "structure": {"cell": {"a": 3.676, "c": 35.553}, "sites": [["Zr", "6c", 0, 0, 0.0824], ["S", "6c", 0, 0, 0.2104], ["S", "6c", 0, 0, 0.3752]], "relaxed_in": "r²SCAN+rVV10", "starting_structure": "a calculated one from the Alexandria database"}, "values": {"host_band_gap_eV": 1.63, "stable_charges": [2, 0, -2], "transition_levels": [{"charges": "+2/0", "above_valence_band_eV": null, "below_conduction_band_eV": null}, {"charges": "0/-2", "above_valence_band_eV": 1.33, "below_conduction_band_eV": 0.3}]}, "ground_state": {"method": "r²SCAN+rVV10", "program": "our DFT code", "energy_above_hull_meV_per_atom": 0, "magnetic_order": "none"}, "notes_on_the_results": {"notes": ["VASP then ran HSE06 on seven of the defect's structures and on the perfect cell, with the atoms held. Those are the states that were stable in r²SCAN or might become so, and the hybrid hasn't tested any other charge. The valence-band top is the perfect cell's highest level, moved by r²SCAN's step from its k-point to the true top, and the gap of 1.6 eV is HSE06's by our DFT code.", "A hybrid can put a charge's structures and spins in another order than r²SCAN+rVV10 does, and tends to favour bonds between anions. So any other one that r²SCAN+rVV10 had relaxed was to be repeated too, if by r²SCAN+rVV10's differences of energy it would come within 0.2 eV of being stable in HSE06, or within 0.8 eV where it has more such bonds than r²SCAN+rVV10's choice. That added one run, at a charge of 0, but that changes none of the stable states.", "As the Fermi level rises through the gap, the defect's charge goes from +2 to 0, then −2. (0/−2) lies 1.33 eV above the valence-band top and 0.30 eV below the conduction-band bottom. It takes more than one electron at once (negative U), and there the charge −1 lies 0.51 eV higher.", "At a charge of −2, its 6 nearest S (at first 2.57 Å away) move by up to 0.3 Å outwards and 0.7 Å inwards, and two S have formed a bond of 2.10 Å. At a charge of 0, its 6 nearest S (at first 2.57 Å away) move by up to 0.4 Å outwards and 0.7 Å inwards, and 4 atoms have between them formed 2 S–S bonds of 2.11 Å. At a charge of +2, one S atom nearby moves 1.5 Å towards the site, and then has 1 S at 2.10 Å, while 2 other S atoms move 1.1 to 1.2 Å away from the site, and 6 atoms have between them formed 3 S–S bonds of 2.08 to 2.11 Å.", "Where this defect's charge is +2, an atom has left its site, or a carrier lies some way off, so the defect has no clear centre. The size correction's point charge is then put at whichever of several places, among the defect's parts, makes the correction largest. One point charge describes so extended a defect only roughly, so that energy and its levels are less sure.", "At a charge of −2 or above, the vacancy's holes can bond the anions around it in many ways. So further starting structures brought those anions together, or moved one towards the empty site. The most promising new structures, if any, were also relaxed in r²SCAN+rVV10, and count where it finds them clearly lower. A still lower one isn't ruled out. That near the valence-band top, and at so high a charge, (+2/0) may not lie in the gap at all, given the error of the correction for the cell's size. Not every starting structure settled in the search for a distortion that traps a hole at a charge of −4, so a lower state at a charge of −3 may have been missed.", "At one or more charges, the potentials at the distant atoms, on which the correction for the supercell's size is aligned, disagree among themselves. So that correction is unusually uncertain there, and the values that it's likeliest to spoil aren't given."], "on_the_method": {"known_error": "This sort of defect wasn't checked systematically, but donors' levels deeper than 0.1 eV were 0.3 eV from measured ones on average, and anion vacancies' 0.5 eV."}}, "run_times": {"this_property": ["Our DFT code, r²SCAN single point, 2 runs (6 atoms): 6 s (100 k-points) and 7 s (338 k-points) on 4 vCPUs (AMD EPYC).", "Our DFT code, r²SCAN single point with band energies, 3 runs (6 atoms, 100 k-points): from 5 s (bands at 8 k-points) to 9 s (bands at 61 k-points) on 4 vCPUs (AMD EPYC), summing to 20 s.", "Our DFT code, HSE06 single point with band energies, 2 runs (6 atoms, 121 k-points): 61 s (bands at 1 k-point) and 64 s (bands at 2 k-points) on 16 vCPUs (Intel Xeon).", "Our DFT code, r²SCAN single point with band energies (6 atoms, 128 k-points, bands at 4 k-points): 9 s on 4 vCPUs (Intel Xeon).", "Our DFT code, r²SCAN DFPT Γ-point phonons, permittivity and Born charges with their ground state (6 atoms, 121 k-points, 392-point k-mesh for the density and further k-points of its own for the field's response): 33 s on 16 vCPUs (Intel Xeon).", "pydefect, finite-size charge corrections, 55 runs: 2 to 3 s each on 4 vCPUs, summing to 2.0 min.", "Its runs, timed or not, include those on the perfect crystal, and the semilocal search for the defect's structures."]}}